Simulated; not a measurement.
{"film": "Mo", "face": "Mo(110)", "precursor": "MoO2I2", "co_reactants": ["HCOOH"], "about": "A calculated cycle of thermal atomic layer deposition (ALD), in growth on one face of the film itself, so it says nothing of nucleation on another material. Its values are calculated, and use a measurement only where they say so. The precursor and the process may never have been tried, and volatility wasn't calculated. * marks an adsorbed species, (g) a gas and (s) a solid. Formulas show which atoms are joined, and no multiple bonds.", "caveat": "In rev-vdW-DF2's tests of this slab with Cl, CO and an adatom, a finer k-mesh than the energies' moved an energy of adsorption by up to 0.03 eV (1.5%), a wider cell (where the site was the same) by 0.02 eV (0.8%), and more held layers by 0.02 eV (0.9%), where the percentages are of those energies' mean size.", "series": ["Thermal ALD on Mo(110) with HCOOH, in which the metal's precursor changes", "Thermal ALD on Mo(110) from MoO2I2, in which the co-reactant changes", "Thermal ALD from MoO2I2 and HCOOH, in which the film or its face changes"], "conditions": "MoO2I2 at 10 Pa for 2 s, then HCOOH at 100 Pa for 10 s, each followed by 5 s in vacuum.", "method": {"slab": "The slab was cut from the crystal at rev-vdW-DF2's lattice (a = 3.149 Å), and is 6.7 Å thick, with its lowest 50% of atoms held.", "dft": "Plane-wave PAW DFT in our DFT code. Each adsorbed fragment and each step was calculated alone on a slab about 11 to 14 Å wide. Learned potentials proposed poses and paths, and rev-vdW-DF2 gave the structures and the adsorbates' harmonic vibrations. r²SCAN+rVV10, optB88-vdW and RPBE are single points on those. optB88-vdW is close kin to rev-vdW-DF2, so their agreement shows little. RPBE has no dispersion, and can leave a molecule unbound on those structures, which acts as a false barrier to its landing, so its kinetics means little for bulky precursors.", "network": "The steps were listed by rule: the loss of each ligand, the scissions of small fragments, chosen transfers of H and of ligands, and the ways to volatile products. A step outside that list may be faster. A metal complex or silane that any of our cycles doses is taken only in the pose in which it lands, even where a step makes it on the face. Some have a form that is lower by 0.2 to about 2 eV, so such a step can be far too slow. No step here joins C* to C2*, which can matter. ", "rates": "Harmonic transition-state theory, on the adsorbates' own modes less a saddle's lowest, with those under 50 cm⁻¹ raised to that, and ideal gases with their full entropy. There's no tunnelling, and equivalent paths count once. Diffusion and a molecule's landing in its adsorbed state are assumed to have no barrier. An atom joins or leaves a solid, with no barrier, as a bare adatom. On a flat face a lone one usually lies well above the solid, so the last ligand may leave more easily at a real step or island. A metal atom can also do so with one of the face's O, as at a kink, and in a further run with one halogen. Either can give etching, which may or may not be real. Where DFT's layers of a compound film's own elements, or of Al or Zn, gather into islands, atoms also pass straight between those and the solids, which can speed etching as well as growth, though a step's values are a lone adatom's. Other atoms first have to leave theirs.", "simulation": "Our own mean-field rate equations, with 15 sites a nm² and nothing fitted to measurements, ran from the clean face for up to 100 cycles. Residues can go on building up for thousands, so even a growth that isn't marked as still changing may later fall, or stop. By-products never return, one with a metal, Si or B but no C or H leaves no faster than its vapour pressure in that functional allows (where it isn't also a reactant, and the calculated solids and 100 Pa of O2 can make it up; RPBE's is often many powers of ten above the others', and can give false etching), and the face keeps its structure. In a cycle, residues stay on top and block the face, and a solid that their chemical potentials favour is only noted. The precursor was also run by itself, on the steps that all its cycles on this face share, and once more with its metal's carbides, nitrides, oxides and phosphides free to grow and one atomic layer of the film within reach. Any carbon of its own can also become graphite, with no barrier, in a third such run, and in no other. In those three its own O, and its N except on a nitride, are crowded as its other fragments are. No other solid has a surface of its own, so the model can miss the growth of an oxide that ends a real window. The cycles ended sooner only where they repeated exactly, or were very slow to integrate. Any others are marked as still changing if their deposit varied by over 5% plus 0.005 atoms a nm² in the last 30, unless they swing. A swing's mean can depend on the time steps. Bare foreign adatoms that are under 1e-20 a site name no solid, unless the face also holds islands of them, or bare carbon chains. A gas whose solids weren't calculated is assumed to have another halide's vapour pressure: MoOI4 takes MoOBr4's. In rev-vdW-DF2 at 300 °C, 37 pairs of one metal's like chlorides, bromides and iodides, of which at least one was under 100 Pa, differed by a mean 0.8 powers of ten (6% of the free energy of vaporisation), and Mo's and Rh's fluorides by up to 4.", "crowding": "A fragment's binding weakens as in DFT's layers of it, or of one with the same two or more atoms other than H, and steeply beyond the densest, which a small cell can make too sharp for a large ligand. Any other, and NH3, is raised by the layer's spreading pressure times its van der Waals footprint, and if it's volatile by at most its binding. Any attraction in DFT's layers is left out, unless single atoms gather into islands. A gas with a calculated vapour pressure counts as volatile above 1e-4 Pa, a sharp switch that can itself start or stop the growth. Only this cycle's own layers lend their curves, so another cycle on this face may crowd the same fragment differently. A molecule that may lie on top of the layer takes almost no room, so one that evaporates slowly can pile up past a layer. A metal complex's saddle is raised as its reactants are, and any other by the mean of its two sides. There are no hydrogen bonds between unlike species, so NH3 and H2O are hindered too much. In 5678 of our rev-vdW-DF2 calculations of a fragment or a saddle in a layer of another, made after this rule was chosen, the mean rise was 0.52 eV, and 0.80 eV by this rule, whose mean error was 0.50 eV (77% of the rises' mean size). 40% of those layers were of O, CO, Cl or F, and 75% on pure metals. A full layer can jam, since a step's products need their whole size in it, which can give a false lack of growth. Growth can be very sensitive to those sizes: making one residue 7% smaller cut one cycle's a hundredfold, and giving fragments that differ only in H their own sizes, in place of one, moved some onsets by over 200 K, in several functionals alike. The model also assumes that H crowds only H, that bare metal atoms crowd only each other, that a co-reactant's own O, N, halogen, Si, B, Al or Zn species crowd only each other (but for O beside a halide or oxide precursor), and that all the rest crowd each other. In DFT's layers those groups do crowd each other. The assumption stands in for a real layer's defects and for reactions on top of it, so the groups' amounts can add up to more than a real face holds. One further run has a single group."}, "checks_against_measurements": ["This model missed our pass mark against published processes (70% of each outcome right, and temperatures within 50 K, better than guessing their median and 75% in order). So did an earlier version, whose cases guided its changes. It ran at its own doses, on flat faces, and is fitted to no case, but wasn't built blind to any. Growth counted, self-limited or not, at any temperature that the paper tried, unless one foreign solid stayed favoured. The figures are rev-vdW-DF2's. Its new cases are too few for a pass. Of 6 processes that grew the metal, it grew it in 3, but all of those are just old cases with one more dose. In 6 that grew an oxide or a nitride, it grew no metal, but nothing else either. For 7 precursors, its temperatures of decomposition were a mean 219 K from the published ones (42% of the absolute temperature; +162 K with its sign), or 120 K (23%; +40 K) if their carbon can become graphite, against 85 K for guessing their median. Many of the published ones are only upper bounds, and one is disputed. On the old cases, which are no test of the changes, it grew the metal in 19 of the 24 that did (RPBE in 4, and rev-vdW-DF2 in 2 if every adsorbate crowds every other), and wrongly in 3 of the 11 that didn't. It was off by 78 K (16%; +58 K) in 18 lowest reported temperatures of growth, against 47 K for guessing, and by 267 K (50%; +255 K) in 8 of decomposition, or 126 K (24%; +37 K) with graphite, against 86 K. Temperatures outside 50 to 650 °C count as those ends, and without graphite 9 of the 15 precursors didn't decompose below 650 °C. Most of the processes that grew the metal burn the ligands of Ru, Rh or Ir, and none confirms the model's growth from a chloride, or of a silicide or an aluminide.", "Against the tabulated enthalpies of 26 whole reactions of 12 precursors (halides, carbonyls and RuO₄), for each molecule of precursor, the mean absolute error was 1.57 eV (47% of the mean size) in rev-vdW-DF2, 1.59 (47%) in r²SCAN+rVV10, 1.94 (57%) in optB88-vdW and 1.76 (52%) in RPBE. Every one was too far uphill in every method, so the methods' spread doesn't show this error. VASP repeated three of them in all but RPBE, and was a further 0.05 to 0.36 eV uphill (2% to 13% of the error). In rev-vdW-DF2, 93 differences between them of over 0.3 eV (5.1 on average) were 15% off, and 95% had the right sign. So rev-vdW-DF2 missed our pass mark (0.5 eV and 15%). For 3 that burn two precursors' ligands, the mean absolute error was 5.53 eV (8.9% of the mean size) in rev-vdW-DF2, 4.46 (7.1%) in r²SCAN+rVV10, 5.67 (9.1%) in optB88-vdW and 4.88 (7.8%) in RPBE. So rev-vdW-DF2 missed our pass mark (the same).", "Against 15 barriers of small molecules on Ru, Rh, Ir and NiAl, derived from measurements (three are those of functionals that match molecular beams, one of them RPBE), the mean absolute error was 0.41 eV (46% of the mean size) in rev-vdW-DF2, 0.50 (55%) in r²SCAN+rVV10, 0.35 (39%) in optB88-vdW and 0.16 (18%) in RPBE. On average rev-vdW-DF2 put the 7 from the gas 0.56 eV (77%) too low, the 5 splittings on the surface 0.29 eV (31%) too low and the 3 recombinations 0.28 eV (22%) too high. In rev-vdW-DF2, 29 differences between them of over 0.2 eV (0.87 on average) were 58% off, and 86% had the right sign. So rev-vdW-DF2 missed our pass mark (0.2 eV and 25%, with differences under 50% off and 85% right in sign). RPBE met it. Trends between faces are barely tested. No measured case had a halogen, a precursor or a large ligand, or was on Mo or a silicide.", "Against 9 binding energies of H, O and small molecules on Ru, Rh and Ir, derived from measurements, the mean absolute error was 0.33 eV (29% of the mean size) in rev-vdW-DF2, 0.49 (43%) in r²SCAN+rVV10, 0.33 (29%) in optB88-vdW and 0.29 (25%) in RPBE. In rev-vdW-DF2, all of them were too strong. RPBE's error is mostly that of NH₃ and two alkanes, which it binds too weakly or not at all. In rev-vdW-DF2, 7 differences between them of over 0.2 eV (0.61 on average) were 25% off, and 100% had the right sign. So rev-vdW-DF2 missed our pass mark (0.2 eV and 25%, with differences under 50% off and 85% right in sign). Trends between faces are barely tested. No measured case had a halogen, a precursor or a large ligand, or was on Mo or a compound."], "this_network": {"fragments": 59, "steps": {"with a saddle": 110, "with no saddle on their lowest proposed path": 2, "with an estimated top": 4, "dropped, since a fragment of theirs falls apart by itself": 4, "left out for want of a value": 1}, "layers": 12, "left_out": ["MoI* + H* → Mo* + HI*"]}, "how_steps_are_given": "Each functional's list is the reaction energy and the barrier (electronic, in eV), and log10 of the rate constant per second at 200, 300 and 400 °C. All are for the bare face, and count from reactants that lie apart, so crowding changes them. A rate is the constant times each reactant's coverage, and a landing's is for one site at its dose's pressure. The bonds and the prefactor are rev-vdW-DF2's, and the prefactor goes with the electronic barrier at 300 °C. The lists of fastest steps rank only scissions, chosen transfers and desorption, and not additions or most other reverse steps, which may be faster.", "cycle": {"simulation": "rev-vdW-DF2's at 400 °C", "outcome": "no growth of Mo, with solid MoO2 favoured", "route": "A closed route for one unit of film, which doesn't run at any useful rate. It's pieced together from the commonest steps in any of that simulation's cycles, with a preference for taking up a co-reactant and for ordinary by-products.", "net": {"reaction": "MoO2I2(g) + 3 HCOOH(g) → Mo(s) + 3 CO2(g) + 2 H2O(g) + 2 HI(g)", "electronic energy, and free energy at 200, 300 and 400 °C with each gas at 1 bar, in eV": {"rev-vdW-DF2": [0.62, -1.36, -1.72, -2.08], "r²SCAN+rVV10": [0.62, -1.36, -1.72, -2.08], "optB88-vdW": [0.81, -1.17, -1.53, -1.89], "RPBE": [0.47, -1.51, -1.87, -2.23]}, "agreement": "The functionals agree on the sign at 300 °C, where they differ by up to 0.34 eV, or 20% of its mean size.", "by_other_methods": {"about": "Enthalpy at 298 K, partly from measurement. The gases and the solid's free atoms are in each method, in Gaussians, with rev-vdW-DF2's vibrations. The atoms condense by their elements' measured enthalpies of sublimation (CRC Handbook, 2000), and a compound forms from its elements in rev-vdW-DF2. It has no spin–orbit coupling, whose lowering of a heavy atom would put deposition further downhill. No rate or simulation uses it. Against the tabulated enthalpies of 12 reductions of gaseous halides and oxides by H₂, the mean absolute error was 0.46 eV (20% of the mean size) in ωB97M-V, 0.55 (23%) in ωB97M(2) and 0.35 (15%) in CCSD(T). So ωB97M-V missed our pass mark (0.5 eV and 15%). On the 26 reactions by which the slabs' methods were checked, the mean absolute error was 0.72 eV (21% of the mean size) in ωB97M-V, 0.85 (25%) in ωB97M(2) and 0.32 (9.4%) in CCSD(T). On the 3 that burn ligands, the mean absolute error was 1.68 eV (2.7% of the mean size) in ωB97M-V, 1.68 (2.7%) in ωB97M(2) and 0.32 (2.1%) in CCSD(T) (on the 1 that gave a value). No scored case had Rh or Ir.", "enthalpy_at_25_°C_eV": {"CCSD(T)": -0.92, "ωB97M-V": -1.47, "ωB97M(2)": -0.45}}}, "doses": [{"dose": "MoO2I2", "sum": "MoO2I2(g) + 2 H* → Mo(s) + 2 HI(g) + 2 O*", "steps": [{"step": "MoO2I2(g) → MoO2I2*", "rev-vdW-DF2": [-6.28, 0.0, 3.6, 3.6, 3.5], "r²SCAN+rVV10": [-7.0, 0.0, 3.6, 3.6, 3.5], "optB88-vdW": [-6.14, 0.0, 3.6, 3.6, 3.5], "RPBE": [-4.01, 0.0, 3.6, 3.6, 3.5]}, {"step": "MoO2I2* → MoO2I* + I*", "rev-vdW-DF2": [-0.36, 0.35, 9.0, 9.6, 10.1], "r²SCAN+rVV10": [-0.3, 0.39, 8.6, 9.3, 9.8], "optB88-vdW": [-0.38, 0.29, 9.6, 10.2, 10.5], "RPBE": [-0.38, 0.33, 9.2, 9.8, 10.3], "bonds_at_the_saddle": "Mo–I 3.85 Å", "log10_prefactor": 12.7}, {"step": "MoO2I* → MoO2* + I*", "rev-vdW-DF2": [-0.18, 0.1, 11.1, 11.3, 11.4], "r²SCAN+rVV10": [-0.19, 0.12, 10.9, 11.1, 11.3], "optB88-vdW": [-0.18, 0.08, 11.4, 11.5, 11.6], "RPBE": [-0.21, 0.06, 11.5, 11.6, 11.7], "bonds_at_the_saddle": "Mo–I 4.12 Å", "log10_prefactor": 12.2}, {"step": "MoO2* → MoO* + O*", "rev-vdW-DF2": [0.02, 10.8, 11.1, 11.3], "r²SCAN+rVV10": [-0.01, 10.8, 11.1, 11.3], "optB88-vdW": [-0.01, 0.15, 11.0, 11.3, 11.5], "RPBE": [-0.07, 0.07, 11.8, 11.9, 12.0], "bonds_at_the_saddle": "Mo–O 3.15 Å", "log10_prefactor": 12.6}, {"step": "MoO* → Mo(s) + O*, as at a kink, with no saddle by assumption", "reaction_energy_eV": {"rev-vdW-DF2": -1.58, "r²SCAN+rVV10": -1.63, "optB88-vdW": -1.51, "RPBE": -1.52}}, {"step": "H* + O* → OH*", "times": "2", "rev-vdW-DF2": [1.12, 1.76, -4.9, -1.6, 0.7], "r²SCAN+rVV10": [1.17, 1.86, -5.9, -2.5, 0.0], "optB88-vdW": [1.12, 1.82, -5.4, -2.1, 0.3], "RPBE": [1.11, 1.74, -4.6, -1.4, 0.8], "bonds_at_the_saddle": "O–H 1.16 Å", "log10_prefactor": 13.9}, {"step": "OH* + I* → HI* + O*", "times": "2", "rev-vdW-DF2": [1.33, 1.43, -0.7, 1.7, 3.4], "r²SCAN+rVV10": [1.49, 1.59, -2.4, 0.3, 2.2], "optB88-vdW": [1.32, 1.44, -0.8, 1.6, 3.3], "RPBE": [1.26, 1.45, -0.9, 1.5, 3.2], "bonds_at_the_saddle": "I–H 1.75 Å, H–O 1.74 Å", "log10_prefactor": 14.3}, {"step": "HI* → HI(g)", "times": "2", "rev-vdW-DF2": [0.91, 0.91, 5.8, 7.4, 8.5], "r²SCAN+rVV10": [1.01, 1.01, 4.8, 6.6, 7.8], "optB88-vdW": [0.89, 0.89, 6.1, 7.6, 8.7], "RPBE": [0.32, 0.32, 12.2, 12.6, 12.9], "log10_prefactor": 15.4}]}, {"dose": "HCOOH", "sum": "3 HCOOH(g) + 2 O* → 3 CO2(g) + 2 H2O(g) + 2 H*", "steps": [{"step": "HCOOH(g) → HCOOH*", "times": "3", "rev-vdW-DF2": [-1.69, 0.0, 5.1, 5.0, 5.0], "r²SCAN+rVV10": [-1.93, 0.0, 5.1, 5.0, 5.0], "optB88-vdW": [-1.72, 0.0, 5.1, 5.0, 5.0], "RPBE": [-0.67, 0.0, 5.1, 5.0, 5.0]}, {"step": "HCOOH* + O* → HCOO* + OH*", "times": "3", "rev-vdW-DF2": [-0.02, 0.26, 11.0, 11.3, 11.5], "r²SCAN+rVV10": [-0.07, 0.23, 11.4, 11.6, 11.8], "optB88-vdW": [0.0, 0.32, 10.4, 10.8, 11.1], "RPBE": [0.04, 0.33, 10.3, 10.7, 11.0], "bonds_at_the_saddle": "O–H 1.27 Å, H–O 1.19 Å", "log10_prefactor": 13.6}, {"step": "HCOO* → CO2* + H*", "times": "3", "rev-vdW-DF2": [-0.12, 0.64, 7.9, 8.9, 9.6], "r²SCAN+rVV10": [-0.16, 0.66, 7.7, 8.7, 9.4], "optB88-vdW": [-0.09, 0.68, 7.5, 8.5, 9.3], "RPBE": [-0.12, 0.57, 8.7, 9.5, 10.1], "bonds_at_the_saddle": "C–H 1.59 Å", "log10_prefactor": 14.5}, {"step": "CO2* → CO2(g)", "times": "3", "rev-vdW-DF2": [1.55, 1.55, 0.1, 3.0, 5.0], "r²SCAN+rVV10": [1.77, 1.77, -2.2, 1.0, 3.3], "optB88-vdW": [1.54, 1.54, 0.2, 3.1, 5.1], "RPBE": [0.58, 0.58, 10.5, 11.6, 12.3], "log10_prefactor": 16.7}, {"step": "2 OH* → H2O* + O*", "times": "2", "rev-vdW-DF2": [0.32, 0.55, 8.0, 8.9, 9.5], "r²SCAN+rVV10": [0.41, 0.61, 7.4, 8.4, 9.1], "optB88-vdW": [0.34, 0.58, 7.7, 8.6, 9.2], "RPBE": [0.06, 0.52, 8.4, 9.2, 9.7], "bonds_at_the_saddle": "O–H 1.19 Å, H–O 1.23 Å", "log10_prefactor": 13.7}, {"step": "H2O* → H2O(g)", "times": "2", "rev-vdW-DF2": [0.68, 0.68, 8.4, 9.4, 10.2], "r²SCAN+rVV10": [0.79, 0.79, 7.2, 8.5, 9.3], "optB88-vdW": [0.69, 0.69, 8.3, 9.4, 10.1], "RPBE": [0.29, 0.29, 12.5, 12.9, 13.1], "log10_prefactor": 15.4}, {"step": "H* + O* → OH*", "values": "as above"}]}]}, "competing_reactions": {"fastest_steps_of_each_reactant_and_ligand": {"MoO2I2*": [{"step": "MoO2I2* → MoO2* + 2 I*, with no saddle by assumption", "note": "Many starts of MoO2I2* fell apart as they relaxed on the learned potential PET-MAD, so the simulation lets it split and rejoin with no saddle, beside any path that has one. DFT didn't test that.", "reaction_energy_eV": {"rev-vdW-DF2": -0.54, "r²SCAN+rVV10": -0.49, "optB88-vdW": -0.56, "RPBE": -0.6}}, {"step": "MoO2I2* → MoO2I* + I*", "values": "as above"}, {"step": "MoO2I2* → MoOI2* + O*", "rev-vdW-DF2": [-0.27, 0.42, 8.5, 9.2, 9.8], "r²SCAN+rVV10": [-0.24, 0.45, 8.2, 9.0, 9.6], "optB88-vdW": [-0.32, 0.4, 8.7, 9.4, 10.0], "RPBE": [-0.33, 0.38, 8.9, 9.6, 10.1], "bonds_at_the_saddle": "Mo–O 2.69 Å", "log10_prefactor": 12.9}, {"step": "MoO2I2* → MoO2I2(g)", "rev-vdW-DF2": [6.28, 6.28, -47.5, -35.9, -27.9], "r²SCAN+rVV10": [7.0, 7.0, -55.2, -42.3, -33.3], "optB88-vdW": [6.14, 6.14, -46.0, -34.7, -26.9], "RPBE": [4.01, 4.01, -23.3, -16.0, -10.9], "log10_prefactor": 19.3}], "HCOOH*": [{"step": "HCOOH* → HCO* + OH*", "rev-vdW-DF2": [-1.5, 0.25, 11.0, 11.5, 11.7], "r²SCAN+rVV10": [-1.63, 0.28, 10.7, 11.2, 11.5], "optB88-vdW": [-1.49, 0.22, 11.3, 11.7, 12.0], "RPBE": [-1.39, 0.21, 11.4, 11.8, 12.0], "bonds_at_the_saddle": "C–O 1.89 Å", "log10_prefactor": 13.7}, {"step": "HCOOH* + O* → HCOO* + OH*", "values": "as above"}, {"step": "HCOOH* → COOH* + H*", "rev-vdW-DF2": [-0.42, 0.42, 10.2, 10.8, 11.2], "r²SCAN+rVV10": [-0.53, 0.41, 10.3, 10.9, 11.3], "optB88-vdW": [-0.34, 0.49, 9.4, 10.1, 10.7], "RPBE": [-0.51, 0.29, 11.6, 12.0, 12.2], "bonds_at_the_saddle": "C–H 1.40 Å", "log10_prefactor": 14.5}, {"step": "HCOOH* → HCOOH(g)", "rev-vdW-DF2": [1.69, 1.69, 0.1, 3.2, 5.3], "r²SCAN+rVV10": [1.93, 1.93, -2.5, 1.0, 3.5], "optB88-vdW": [1.72, 1.72, -0.2, 2.9, 5.0], "RPBE": [0.67, 0.67, 11.0, 12.1, 12.9], "log10_prefactor": 18.0}]}, "the_precursor_alone": {"about": "One dose and purge of the precursor on the clean face at 400 °C, in rev-vdW-DF2's simulation.", "gases_given_off_less_taken_up_per_nm2": {"MoO2I2(g)": -11, "MoOI3(g)": 7.0, "I2(g)": 0.067, "MoOI2(g)": 0.014}, "left_on_each_nm2": {"O*": 14}, "doubt": "For its gases to leave at 400 °C, the model's crowding has to weaken their binding: MoOI3's by at least 4.2 eV. On a real face they may stay, or react in another way.", "one_of_its_routes": "MoO2I2(g) → 1/3 Mo(s) + 2/3 MoOI3(g) + 4/3 O*", "steps": [{"step": "MoO2I2(g) → MoO2I2*", "values": "as above"}, {"step": "MoO2I2* → MoOI2* + O*", "times": "2/3", "values": "as above"}, {"step": "MoO2I2* → MoO2* + 2 I*, with no saddle by assumption", "times": "1/3", "values": "as above"}, {"step": "MoOI2* + I* → MoOI3*", "times": "2/3", "rev-vdW-DF2": [0.24, 0.45, 7.8, 8.6, 9.2], "r²SCAN+rVV10": [0.24, 0.51, 7.1, 8.1, 8.7], "optB88-vdW": [0.25, 0.44, 7.9, 8.7, 9.3], "RPBE": [0.32, 0.48, 7.4, 8.3, 9.0], "bonds_at_the_saddle": "Mo–I 3.12 Å", "log10_prefactor": 12.5}, {"step": "MoOI3* → MoOI3(g)", "times": "2/3", "rev-vdW-DF2": [6.97, 6.97, -54.2, -41.4, -32.4], "r²SCAN+rVV10": [7.53, 7.53, -60.1, -46.3, -36.6], "optB88-vdW": [6.79, 6.79, -52.3, -39.8, -31.1], "RPBE": [4.58, 4.58, -28.7, -20.4, -14.5], "log10_prefactor": 19.9}, {"step": "MoO2* → MoO* + O*", "times": "1/3", "values": "as above"}, {"step": "MoO* → Mo(s) + O*, as at a kink, with no saddle by assumption", "times": "1/3", "values": "as above"}]}, "by_thermodynamics": {"about": "Each reactant's most favourable overall reaction by itself or with the film, whatever its rate, among the calculated solids and this network's gases, by rev-vdW-DF2's free energy at 300 °C.", "MoO2I2": {"reaction": "Mo(s) + MoO2I2(g) → MoI2(s) + MoO2(s)", "electronic energy, and free energy at 200, 300 and 400 °C with each gas at 1 bar, in eV": {"rev-vdW-DF2": [-2.69, -1.48, -1.24, -1.01], "r²SCAN+rVV10": [-3.13, -1.92, -1.68, -1.45], "optB88-vdW": [-2.95, -1.74, -1.5, -1.27], "RPBE": [-0.73, 0.47, 0.71, 0.95]}, "agreement": "The functionals disagree on the sign at 300 °C, where they differ by up to 2.39 eV, or 186% of its mean size."}, "HCOOH": {"reaction": "3 Mo(s) + HCOOH(g) → Mo2C(s) + MoO2(s) + H2(g)", "electronic energy, and free energy at 200, 300 and 400 °C with each gas at 1 bar, in eV": {"rev-vdW-DF2": [-2.92, -2.76, -2.68, -2.61], "r²SCAN+rVV10": [-3.05, -2.89, -2.81, -2.74], "optB88-vdW": [-3.18, -3.03, -2.95, -2.87], "RPBE": [-1.71, -1.56, -1.48, -1.4]}, "agreement": "The functionals agree on the sign at 300 °C, where they differ by up to 1.47 eV, or 59% of its mean size."}}, "decomposition_in_the_gas": {"method": "Single points in Gaussian bases in our DFT code, on PBE0-D3(BJ) structures, for the single steps that a search with the learned potential OrbMol-v2 found likeliest. Saddles have transition-state theory's rates, and bonds that break without one a ceiling, from rejoining at every collision. The rates are for 10 Pa of the vapour in 100 Pa of N2, and are forward ones alone, so less is lost where the products rejoin. Surfaces, chains and routes of several steps aren't counted, and can be far faster. Against 5 measured rates of silanes' and aluminium alkyls' eliminations at high pressure, the rates were off by a mean factor of 18.1 in ωB97M-V, 19.8 in PBE0-D3(BJ) and 86.0 in r²SCAN-D4. As free-energy barriers, in ωB97M-V, 8 differences between them of over 0.2 eV (0.68 on average) were 29% off, and 100% had the right sign. So ωB97M-V missed our pass mark (tenfold, with differences under 50% off and 85% right in sign). No transition metal's rate was checked, nor the slowing at low pressure. These rates aren't in the simulation.", "MoO2I2": {"fastest_at_400_°C": "MoO2I2 → MoO2I + I", "log10 of a ceiling on the calculated channels' forward rate per second at 200, 300 and 400 °C": {"ωB97M-V": [-12.8, -8.4, -5.3], "PBE0-D3(BJ)": [-15.4, -10.5, -7.0], "r²SCAN-D4": [-16.6, -11.4, -7.8], "ωB97M(2)": [-16.1, -11.0, -7.5], "CCSD(T)": [-15.3, -10.3, -6.9]}}, "HCOOH": {"fastest_at_400_°C": "HCOOH → H2O + CO", "log10 of the calculated channels' forward rate per second at 200, 300 and 400 °C": {"ωB97M-V": [-18.4, -13.1, -9.4], "PBE0-D3(BJ)": [-18.0, -12.8, -9.1], "r²SCAN-D4": [-16.7, -11.7, -8.2], "ωB97M(2)": [-18.3, -13.0, -9.3], "CCSD(T)": [-18.4, -13.1, -9.3]}}}}, "simulated_growth": {"about": "Simulated every 25 °C. Growth is the metal's atoms a nm² in the last cycle, and counts from 0.15. It's unlimited, as in chemical vapour deposition, if it's over 30 or if a dose of the precursor by itself still deposits over a quarter as much after 200 to 1,900 s of it, on the shared steps, which lack any traps or routes that this cycle's add. That deposit may then still be changing, by tenfold or more. What one reactant deposits otherwise is named at about that share, and etching is a net loss of the metal. Such rates assume an endless supply of gas. Self-limited growth needn't be saturated, since the cycle may clear the residues that stop a reactant by itself. A window is where growth is self-limited, the metal's share of the deposit is within 9 at.% of the film's, the precursor doesn't go on depositing with its residues, and no foreign solid is named. One is named only if it's favoured at the end of every dose (in unlimited growth, of the precursor's), among the elements and the incomplete set of compounds, nearly all binary, that were calculated. The face also has to hold over one atom a nm² of each of its foreign elements, even if only in whole ligands, so a solid may be favoured within a window too. Of several, the one that gains most for each of its atoms is named, though another may be more stable. Where the cycles swing, and no solid passes that test in all of them, one that passes it in over half of them is named. All four functionals put every checked deposition from a halide, a carbonyl or RuO4 too far uphill, by about half of its enthalpy's mean size, so a lack of growth, or etching, may be false even where they agree.", "doubt": "In rev-vdW-DF2 MoO2I2's dose is over 10,000 times its vapour pressure at 50 to 75 °C, so it would probably just condense there. The model doesn't let it, so any growth there may be false. Near or below the simulated amounts of O*, DFT's layers rebuild the face or react, so their saturation is unsure, and a real face may go on reacting.", "rev-vdW-DF2": {"outcomes": {"50 to 150 °C": "no growth of Mo", "175 to 650 °C": "no growth of Mo, with solid MoO2 favoured"}, "°C": [100, 150, 200, 250, 300, 350, 400], "Mo in a cycle": [0, 0, 0, 0, 0, 0, 0], "Mo from the precursor alone": [0, 0, 0, 0, 0.0086, 0, 0], "at_400_°C_where_the_cycles_give_no_growth": {"left_on_each_nm2": {"O*": 14}}}, "r²SCAN+rVV10": {"outcomes": {"50 °C": "no growth of Mo, with solid MoO2 favoured", "75 to 175 °C": "no growth of Mo", "200 to 225 °C": "no growth of Mo, with solid C favoured", "250 to 650 °C": "no growth of Mo, with solid MoO2 favoured"}, "°C": [100, 150, 200, 250, 300, 350, 400], "Mo in a cycle": [0, 0, 0, 0, 0, 0, 0], "Mo from the precursor alone": [0, 0, 0, 0.027, 0, 0, 0], "at_400_°C_where_the_cycles_give_no_growth": {"left_on_each_nm2": {"O*": 14}}}, "optB88-vdW": {"outcomes": {"50 to 125 °C": "no growth of Mo", "150 to 175 °C": "no growth of Mo, with solid C favoured", "200 to 650 °C": "no growth of Mo, with solid MoO2 favoured"}, "°C": [100, 150, 200, 250, 300, 350, 400], "Mo in a cycle": [0, 0, 0, 0, 0, 0, 0], "Mo from the precursor alone": [0, 0, 0.012, 0.025, 0, 0, 0], "at_400_°C_where_the_cycles_give_no_growth": {"left_on_each_nm2": {"O*": 14}}}, "RPBE": {"outcomes": {"50 to 600 °C": "no growth of Mo", "625 to 650 °C": "etching"}, "°C": [100, 150, 200, 250, 300, 350, 400], "Mo in a cycle": [0, 0, 0, 0, 0, 0, 0], "Mo from the precursor alone": [0, 0, 0, 0, 0, 0, 0], "at_400_°C_where_the_cycles_give_no_growth": {"left_on_each_nm2": {"O*": 14}}}, "rev-vdW-DF2, if every adsorbate crowds every other": {"50 °C": "no growth of Mo, with solid MoO2 favoured", "75 to 125 °C": "no growth of Mo", "150 to 275 °C": "no growth of Mo, with solid C favoured", "300 °C": "no growth of Mo, with solid MoO2 favoured", "325 to 350 °C": "no growth of Mo", "375 to 650 °C": "no growth of Mo, with solid MoO2 favoured"}, "rev-vdW-DF2, if a metal atom can join or leave the film with one halogen, as at a kink": {"50 to 150 °C": "no growth of Mo", "175 to 650 °C": "no growth of Mo, with solid MoO2 favoured"}}, "one_simulated_cycle": {"about": "Cycle 100 of rev-vdW-DF2's simulation at 400 °C, on each nm². Only the largest amounts are given.", "doses": [{"dose": "MoO2I2", "gases_given_off_less_taken_up": {}, "left_after_its_purge": {"O*": 14}}, {"dose": "HCOOH", "gases_given_off_less_taken_up": {"HCOOH(g)": -0.035, "CO2(g)": 0.035, "H2(g)": 0.035}, "left_after_its_purge": {"O*": 14}}]}, "simulated_window_up_to_400_°C": {"rev-vdW-DF2": "none", "r²SCAN+rVV10": "none", "optB88-vdW": "none", "RPBE": "none", "agreement": "No functional has one.", "rev-vdW-DF2, if every adsorbate crowds every other": "none", "rev-vdW-DF2, if the steps whose tops weren't found have no barrier": "none", "rev-vdW-DF2, if a metal atom can join or leave the film with one halogen, as at a kink": "none"}}